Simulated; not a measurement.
{"material": "amorphous SiO₂/largely crystalline HfO₂ with an oxide layer of 50% Ge and 50% Li, at 3.6×10¹⁴ cations/cm²", "family": "thinner and thicker dipole layers between amorphous silica and largely crystalline hafnia", "design": {"dopant": "Li", "codopant": "Ge", "share": 50, "cations": 4}, "added_cations_1e14_per_cm2": {"Ge": 1.81, "Li": 1.81}, "method": "Learned potentials made this structure. NEP89 quenched the two films, and PET-MAD relaxed them, and then, with every mass set to 25 u, melted the middle of the stack at 5000 K, held it at 3200 K for 4.5 ps, cooled it to 1400 K in 9 ps and then to 100 K, and relaxed it. r²SCAN at 500 eV (PAW, Γ point, dipole correction) then relaxed it for up to 12 steps, towards 0.12 eV/Å. Atoms tagged 0 stayed where the potentials put them, and those tagged 2 moved as one body. The undoped stacks' and crystalline oxides' values were calculated beforehand in the DFT code, with the same PAW files. A threshold shift is the vacuum step of a blank, which is the same stack with a layer of HfO₂, less this stack's. The blank's layer has as many cations as this one. What HSE06 adds to the blank is taken from a blank with eight. No cell was tested for whether bonds still join the silica to the hafnia.", "check_against_measurements": "At this dose the method failed its check. With La, Al and Y, mean shifts from the blank were 0.165 V off, where predicting no shift gives 0.166, though the three came out in the measured order. From the stack with no layer, which wasn't the check's zero, they were 0.05 V off. The measured values were interpolated or scaled from other doses, and the other elements and quantities are unchecked at this one. No measured shift was compared for Ge. No measured shift was compared for Li.", "limits": "There is no silicon channel, gate metal or fixed charge, and the layer was put at the interface by hand. The potentials have no explicit long-range electrostatics. PET-MAD's energies favour large dipoles more than r²SCAN's do, so it probably exaggerates differences between layers. The slab's free faces can set its gap. The melt's height is fixed by an assumed volume for each oxide, which the added thickness mostly repeats.", "note": "This is one small glass. Its step scatters from glass to glass by 0.6 to 1.2 V, depending on the layer, so only the mean of many is a prediction. A state's shares are as the DFT code divides it among the atoms, and another division would give other shares.", "zero_of_the_shifts": "The blank only adds HfO₂ to HfO₂, which should shift nothing, yet its vacuum step lies 0.21 ± 0.05 V from that of the stack with no layer, for an unknown cause. So the zero of these shifts is unsure by about that much, and those from the blank were mostly more negative than the measured ones.", "threshold_shift_of_all_cells_V": {"mean": -0.476, "standard_error": 0.076, "cells": 126, "mean_from_the_stack_with_no_layer": -0.257}, "r2SCAN": {"vacuum_step_hafnia_less_silica_eV": -0.428, "slab_gap_eV": 4.123, "highest_filled_state_shares": {"O": 0.96, "Si": 0.0, "Hf": 0.04, "Ge": 0.0, "Li": 0.0}, "lowest_empty_state_shares": {"O": 0.48, "Si": 0.02, "Hf": 0.45, "Ge": 0.05, "Li": 0.0}, "threshold_shift_V": -1.441, "largest_force_left_eV_per_angstrom": 0.093, "dopants": {"Ge": {"effective_coordination_number": 3.98, "oxygen_bond_angstrom": 1.744, "share_of_its_oxygens_on_Si": 0.38, "share_of_its_oxygens_on_Hf": 0.62}, "Li": {"effective_coordination_number": 3.32, "oxygen_bond_angstrom": 1.88, "share_of_its_oxygens_on_Si": 0.67, "share_of_its_oxygens_on_Hf": 0.83}}, "Si_O_Si_bridges": 41, "oxygens_on_one_Si": 14, "O_O_bonds": 0}, "structure_from_the_learned_potentials": {"cell_angstrom": [10.5, 10.5, 27.0], "elements": "O O O O Si O O Si Si Si O O Si O O O O Si Si O O O O O Si Si O Si O O O O O Si Si Si O Si Si Si Si O O O O O O Si O O O O O O O O O O Si Si Si O O Si O O Si O O O Si O O O Hf O O Hf O O O Hf O O Hf O Hf Hf O O O O Hf Hf Hf O O O Hf Hf O O O O O O O Hf Hf Hf Hf O O Hf Hf O O O O Hf O O Hf Hf O Hf O Hf O O O Hf O O O O O O Hf O O O O O O O Ge O O Li O Li Ge", "tags": "010010111110011101101110100110101000000001110010011010100001000001101110212112121222212221121112211222222211111112221111121121121212121222221211111111111", "positions_angstrom": [[6.782, 2.084, 7.441], [9.306, 8.453, 10.637], [2.41, 1.189, 8.239], [6.141, 0.869, 5.202], [2.009, 4.848, 12.087], [6.708, 7.78, 6.47], [5.746, 10.444, 12.089], [10.133, 1.967, 10.901], [10.339, 4.981, 9.782], [4.685, 9.309, 12.416], [7.558, 2.319, 15.487], [4.824, 8.987, 5.323], [7.979, 6.825, 6.888], [2.349, 3.24, 11.753], [6.9, 7.543, 10.104], [10.076, 3.441, 10.224], [10.348, 5.186, 8.123], [2.218, 0.511, 9.68], [8.468, 7.35, 9.799], [9.706, 1.882, 7.844], [0.989, 1.183, 10.469], [9.164, 7.365, 13.062], [9.057, 5.89, 10.234], [5.014, 4.557, 7.639], [6.099, 1.415, 11.519], [10.426, 5.354, 6.508], [1.465, 5.712, 6.056], [1.171, 0.865, 15.475], [2.087, 9.431, 9.327], [2.702, 5.34, 8.334], [9.894, 1.996, 12.49], [10.083, 3.88, 5.952], [7.133, 1.997, 12.673], [9.359, 0.531, 8.678], [7.016, 2.098, 5.829], [4.957, 0.007, 5.93], [5.346, 5.989, 5.38], [6.513, 0.741, 8.298], [1.21, 9.049, 7.962], [5.143, 7.518, 5.99], [9.977, 2.309, 6.298], [4.599, 8.192, 11.248], [0.624, 9.081, 12.42], [3.402, 5.597, 12.369], [9.336, 6.486, 6.013], [7.905, 10.429, 8.317], [3.468, 1.035, 10.552], [2.366, 6.455, 7.207], [0.948, 1.643, 5.963], [4.949, 2.543, 11.89], [6.245, 1.243, 9.888], [7.331, 5.355, 7.077], [1.213, 4.655, 13.501], [8.602, 1.874, 5.489], [3.885, 3.506, 9.697], [1.222, 7.476, 7.752], [6.362, 3.542, 5.428], [3.753, 7.246, 6.853], [2.174, 0.802, 6.643], [5.623, 6.976, 10.888], [5.979, 4.816, 6.358], [10.334, 9.829, 8.237], [5.356, 10.391, 7.527], [4.13, 4.898, 8.955], [1.809, 9.721, 6.614], [4.856, 5.957, 9.909], [3.618, 2.597, 10.978], [3.577, 0.885, 5.822], [3.18, 5.363, 15.322], [1.113, 5.394, 10.793], [9.555, 8.714, 12.23], [8.545, 7.534, 8.208], [7.431, 5.37, 19.972], [1.562, 1.951, 14.351], [2.179, 6.489, 20.268], [3.091, 3.832, 17.258], [2.036, 1.471, 16.737], [9.181, 1.237, 20.27], [7.445, 10.233, 15.098], [7.429, 7.896, 19.78], [9.989, 0.788, 15.408], [3.929, 3.905, 21.368], [3.921, 2.649, 19.785], [5.68, 7.862, 21.731], [2.179, 1.24, 20.27], [5.812, 1.535, 18.141], [5.682, 6.488, 20.263], [3.929, 9.154, 21.366], [2.182, 5.055, 21.798], [4.093, 2.588, 15.018], [0.239, 3.714, 16.153], [0.426, 7.895, 19.782], [7.355, 7.024, 17.542], [8.544, 1.082, 13.823], [4.159, 1.968, 17.024], [5.683, 5.053, 21.792], [0.428, 2.646, 19.787], [5.674, 6.184, 18.136], [5.92, 3.257, 14.693], [5.681, 1.238, 20.268], [9.18, 2.61, 21.74], [2.177, 7.862, 21.738], [5.68, 10.302, 21.795], [2.181, 10.304, 21.796], [3.929, 0.123, 19.976], [7.429, 2.646, 19.784], [4.605, 0.13, 16.202], [7.586, 6.345, 13.798], [5.717, 9.155, 15.729], [8.637, 10.323, 16.776], [3.858, 5.764, 17.244], [2.233, 6.638, 18.012], [3.232, 9.934, 12.736], [0.43, 9.151, 21.367], [7.43, 9.15, 21.365], [9.181, 10.3, 21.797], [8.752, 1.372, 17.969], [8.663, 4.809, 14.373], [5.162, 8.496, 13.774], [4.165, 6.536, 14.016], [9.211, 6.732, 18.204], [7.431, 0.121, 19.978], [2.09, 3.61, 15.444], [7.346, 2.832, 17.618], [9.179, 7.859, 21.734], [0.413, 7.478, 17.583], [8.166, 4.709, 17.106], [7.432, 3.904, 21.365], [10.432, 6.396, 15.926], [9.179, 5.053, 21.794], [7.357, 7.224, 15.537], [0.431, 3.902, 21.371], [8.704, 9.96, 12.763], [5.679, 2.613, 21.736], [10.179, 9.205, 17.151], [0.431, 0.119, 19.977], [0.432, 5.368, 19.978], [2.179, 2.613, 21.742], [9.182, 6.487, 20.265], [3.921, 7.898, 19.782], [7.051, 9.024, 17.344], [3.929, 5.372, 19.977], [1.627, 9.852, 15.096], [5.81, 5.182, 14.379], [4.579, 7.382, 16.025], [9.064, 0.992, 10.198], [9.492, 4.867, 15.939], [6.181, 6.417, 12.295], [2.32, 7.484, 13.958], [0.907, 2.813, 13.006], [5.65, 3.577, 16.689], [0.616, 6.435, 14.085], [1.933, 9.108, 13.556]]}, "structure_after_r2SCAN": {"cell_angstrom": [10.5, 10.5, 27.0], "elements": "O O O O Si O O Si Si Si O O Si O O O O Si Si O O O O O Si Si O Si O O O O O Si Si Si O Si Si Si Si O O O O O O Si O O O O O O O O O O Si Si Si O O Si O O Si O O O Si O O O Hf O O Hf O O O Hf O O Hf O Hf Hf O O O O Hf Hf Hf O O O Hf Hf O O O O O O O Hf Hf Hf Hf O O Hf Hf O O O O Hf O O Hf Hf O Hf O Hf O O O Hf O O O O O O Hf O O O O O O O Ge O O Li O Li Ge", "tags": "010010111110011101101110100110101000000001110010011010100001000001101110212112121222212221121112211222222211111112221111121121121212121222221211111111111", "positions_angstrom": [[6.782, 2.084, 7.441], [9.432, 8.381, 10.54], [2.41, 1.189, 8.239], [6.141, 0.869, 5.202], [1.988, 4.755, 11.99], [6.708, 7.78, 6.47], [5.672, 10.43, 12.062], [10.13, 1.928, 10.879], [10.307, 4.936, 9.762], [4.607, 9.278, 12.312], [7.596, 2.071, 15.31], [4.824, 8.987, 5.323], [7.979, 6.825, 6.888], [2.29, 3.146, 11.644], [6.965, 7.55, 10.194], [10.075, 3.394, 10.193], [10.348, 5.186, 8.123], [2.221, 0.484, 9.67], [8.498, 7.308, 9.789], [9.706, 1.882, 7.844], [0.968, 1.113, 10.446], [9.063, 7.24, 12.89], [8.998, 5.809, 10.201], [5.014, 4.557, 7.639], [6.079, 1.374, 11.496], [10.426, 5.354, 6.508], [1.465, 5.712, 6.056], [1.214, 0.648, 15.372], [2.107, 9.408, 9.311], [2.702, 5.34, 8.334], [9.871, 1.945, 12.456], [10.083, 3.88, 5.952], [7.105, 1.919, 12.663], [9.359, 0.531, 8.678], [7.016, 2.098, 5.829], [4.957, 0.007, 5.93], [5.346, 5.989, 5.38], [6.513, 0.741, 8.298], [1.21, 9.049, 7.962], [5.143, 7.518, 5.99], [9.977, 2.309, 6.298], [4.579, 8.23, 11.08], [0.564, 8.954, 12.474], [3.408, 5.462, 12.178], [9.336, 6.486, 6.013], [7.905, 10.429, 8.317], [3.486, 1.013, 10.512], [2.366, 6.455, 7.207], [0.948, 1.643, 5.963], [4.937, 2.514, 11.895], [6.23, 1.244, 9.871], [7.331, 5.355, 7.077], [1.233, 4.524, 13.411], [8.602, 1.874, 5.489], [3.934, 3.51, 9.704], [1.222, 7.476, 7.752], [6.362, 3.542, 5.428], [3.753, 7.246, 6.853], [2.174, 0.802, 6.643], [5.606, 7.002, 10.833], [5.979, 4.816, 6.358], [10.334, 9.829, 8.237], [5.356, 10.391, 7.527], [4.13, 4.898, 8.955], [1.809, 9.721, 6.614], [4.908, 5.993, 9.807], [3.623, 2.568, 10.948], [3.577, 0.885, 5.822], [3.282, 5.135, 15.098], [1.075, 5.363, 10.747], [9.522, 8.615, 12.155], [8.545, 7.534, 8.208], [7.456, 4.975, 19.72], [1.595, 1.714, 14.224], [2.204, 6.094, 20.017], [3.127, 3.621, 17.07], [2.068, 1.224, 16.648], [9.206, 0.842, 20.018], [7.468, 9.997, 14.938], [7.454, 7.501, 19.528], [10.033, 0.522, 15.251], [3.954, 3.51, 21.117], [3.946, 2.254, 19.534], [5.704, 7.466, 21.48], [2.204, 0.845, 20.018], [5.862, 1.207, 17.919], [5.706, 6.092, 20.012], [3.953, 8.759, 21.115], [2.207, 4.66, 21.547], [4.064, 2.364, 14.85], [0.275, 3.422, 15.95], [0.451, 7.5, 19.531], [7.392, 6.693, 17.312], [8.58, 0.937, 13.754], [4.179, 1.74, 16.906], [5.707, 4.658, 21.54], [0.452, 2.251, 19.536], [5.724, 5.844, 17.899], [5.903, 2.958, 14.468], [5.705, 0.843, 20.017], [9.205, 2.215, 21.488], [2.202, 7.467, 21.486], [5.704, 9.907, 21.543], [2.205, 9.909, 21.544], [3.954, -0.272, 19.725], [7.454, 2.25, 19.533], [4.635, -0.065, 15.999], [7.616, 6.049, 13.607], [5.738, 8.961, 15.56], [8.673, 9.981, 16.597], [3.906, 5.532, 17.019], [2.251, 6.327, 17.774], [3.131, 9.854, 12.582], [0.454, 8.756, 21.115], [7.455, 8.755, 21.114], [9.205, 9.905, 21.545], [8.788, 1.035, 17.756], [8.739, 4.527, 14.111], [5.062, 8.431, 13.635], [4.255, 6.363, 13.813], [9.24, 6.39, 17.967], [7.455, -0.274, 19.726], [2.163, 3.409, 15.271], [7.381, 2.527, 17.401], [9.204, 7.464, 21.483], [0.437, 7.163, 17.375], [8.182, 4.422, 16.841], [7.456, 3.509, 21.113], [10.448, 6.113, 15.705], [9.203, 4.658, 21.542], [7.396, 6.925, 15.302], [0.455, 3.507, 21.12], [8.637, 9.873, 12.579], [5.703, 2.218, 21.485], [10.23, 8.89, 16.937], [0.455, -0.276, 19.725], [0.456, 4.973, 19.726], [2.203, 2.218, 21.49], [9.206, 6.092, 20.013], [3.946, 7.503, 19.531], [7.094, 8.702, 17.137], [3.953, 4.977, 19.726], [1.717, 9.633, 15.055], [5.856, 4.867, 14.139], [4.668, 7.147, 15.824], [9.037, 0.984, 10.186], [9.533, 4.57, 15.695], [6.011, 6.396, 12.278], [2.387, 7.304, 13.787], [0.899, 2.694, 12.967], [5.678, 3.261, 16.502], [0.675, 6.291, 13.957], [1.956, 8.939, 13.489]]}, "run_times": ["melt and quench of 2 cells with the learned potential PET-MAD, 64 runs (153 atoms): 1,897 to 5,195 s each on 4 vCPUs (AMD EPYC, Intel Xeon).", "r²SCAN relaxation, 127 runs (153 atoms): 91 to 842 s each on 16 vCPUs (AMD EPYC, Intel Xeon).", "HSE06 single point, 4 runs (153 atoms): 380 to 517 s each on 16 vCPUs (AMD EPYC)."]}